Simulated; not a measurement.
{"formula": "Ni3Te2Se4", "space_group": "C2/m", "property": "band gap", "method": {"name": "HSE06, without phonons or spin–orbit coupling", "program": "dft", "known_error": "In our tests HSE06 left no gap in two magnets that are measured to have one of about 1 eV or more."}, "notes": ["The calculation keeps the crystal's symmetry, so it could miss a gap that needs orbitals or charges to order, or atoms to pair.", "The remaining notes are on the crystal's structure and ground state.", "Without a U, r²SCAN can turn an insulating sulfide or selenide with moments into a metal, as r²SCAN did GaV₄S₈ in our tests, though most such metals had no gap in HSE06 either.", "r²SCAN can give a metal moments that are too large, or that the real one lacks, and can choose the wrong order."], "values": {"band_gap_eV": 0.0}, "structure": {"cell": {"a": 18.99, "b": 3.717, "c": 4.999, "beta": 89.78}, "sites": [["Ni", "2a", 0, 0, 0], ["Ni", "4i", 0.3468, 0, 0.4716], ["Te", "4i", 0.2117, 0, 0.2526], ["Se", "4i", 0.1185, 0, 0.8097], ["Se", "4i", 0.4609, 0, 0.695]], "relaxed_in": "r²SCAN", "starting_structure": "a calculated one from the Open Quantum Materials Database"}, "ground_state": {"method": "r²SCAN", "program": "dft", "energy_above_hull_meV_per_atom": 24, "band_gap_eV": 0.0, "band_gap_with_spin_orbit_eV": 0.0, "magnetic_order": "antiferromagnetic"}, "run_times": {"this_property": ["HSE06 single point with band energies, 2 runs (18 atoms, 60 k-points, bands at 13 k-points, spin-polarised): 80 to 97 s each on 32 vCPUs (AMD EPYC).", "PBEsol+U single point, 2 runs (18 atoms, 10 k-points, spin-polarised): 9 to 35 s each on 4 vCPUs (AMD EPYC).", "PBEsol+U search for the lowest filling of the orbitals (18 atoms, 10 k-points, spin-polarised, light settings): 2.9 min on 4 vCPUs (AMD EPYC).", "Together these used 1.8 vCPU-hours."]}}